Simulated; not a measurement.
{"formula": "Rh2CuAl3", "space_group": "Cmmm", "property": "plasma frequency and Fermi velocity", "method": {"name": "r²SCAN", "program": "The DFT code and BoltzTraP2 26.3.1", "known_error": "In our tests on 28 metals, its plasma frequencies missed the measured ones by 13% in the median and were mostly too high, most of all in the magnets Fe and FeSn, at 1.7 and 2.6 times the measured."}, "notes": ["BoltzTraP2 interpolated the bands from 1089 irreducible k-points. The sums over the Fermi surface are at 300 K, without spin–orbit coupling. The plasma frequency is Drude's, unscreened. All electrons are taken to have one mean free path λ, which isn't calculated. Correlations that make electrons heavier are left out."], "structure": {"cell": {"a": 4.211, "b": 12.699, "c": 2.957}, "sites": [["Rh", "4i", 0, 0.3358, 0], ["Cu", "2a", 0, 0, 0], ["Al", "2c", 0.5, 0, 0.5], ["Al", "4j", 0, 0.1678, 0.5]], "relaxed_in": "r²SCAN", "starting_structure": "a calculated one from the Alexandria database"}, "values": {"plasma_frequency_eV": 5.59, "rms_fermi_velocity_1e5_m_per_s": 6.37, "resistivity_times_mean_free_path_1e-16_ohm_m2": 11.2, "lowest_plasma_frequency_eV": 4.78, "highest_plasma_frequency_eV": 6.07, "resistivity_times_mean_free_path_along_best_axis_1e-16_ohm_m2": 9.68, "resistivity_times_mean_free_path_along_worst_axis_1e-16_ohm_m2": 15.7}, "ground_state": {"method": "r²SCAN", "program": "dft", "energy_above_hull_meV_per_atom": 52, "magnetic_order": "none"}, "notes_on_the_results": {"notes": ["The plasma frequency is 6.07 eV along a, 5.83 along b and 4.78 along c, with a root mean square of 5.59. On their own k-mesh, these sums have 0.39 states per eV and atom at the Fermi level.", "The resistivity times λ is 9.68 × 10⁻¹⁶ Ω m² along a, 10.0 along b and 15.7 along c, with a harmonic mean of 11.2."]}, "run_times": {"this_property": ["r²SCAN single point with band energies, 3 runs (6 atoms, 560 k-points): from 14 s (bands at 161 k-points) to 22 s (bands at 320 k-points) on 4 vCPUs (Intel Xeon), summing to 53 s.", "r²SCAN single point with band energies, 2 runs (6 atoms, 560 k-points): 6 s (bands at 1,089 k-points) and 10 s (bands at 432 k-points) on 16 vCPUs.", "BoltzTraP2, band interpolation and Boltzmann transport, 3 runs (6 atoms, 4 bands): from 9 s (161 irreducible k-points) to 14 s (1,089 irreducible k-points) on 4 vCPUs (Intel Xeon), summing to 36 s.", "Together these used 10 vCPU-minutes."]}}